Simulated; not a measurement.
{"formula": "NaMgCuH4", "space_group": "P2_1/m", "property": "electric field gradients and quadrupole couplings", "method": {"name": "r²SCAN", "program": "dft", "known_error": "In our tests on 74 crystals, 83 quadrupole couplings of various elements lay typically 10% from the measured ones, and within 25% four times in five, though small ones can be far off."}, "notes": ["The gradients are for atoms at rest. Vzz is the tensor's principal value of largest size. A coupling is the size of eQVzz/h, for the isotope's tabulated quadrupole moment Q (Stone, IAEA, INDC(NDS)-0833, 2021). A site's number counts its element's sites in the structure's order.", "Our tests had no ²H.", "The remaining notes are on the crystal's structure and ground state.", "The gap in r²SCAN is typically 20 to 30% too narrow, by our tests."], "values": {"sites": {"Na": {"Vzz_1e21_V_per_m2": 0.48, "asymmetry": 0.66, "isotope": "23Na", "quadrupole_coupling_size_MHz": 1.19, "highest_NQR_line_MHz": 0.639}, "Mg": {"Vzz_1e21_V_per_m2": -1.12, "asymmetry": 0.68, "isotope": "25Mg", "quadrupole_coupling_size_MHz": 5.37, "highest_NQR_line_MHz": 1.5}, "Cu": {"Vzz_1e21_V_per_m2": 1.23, "asymmetry": 0.77, "Vzz_axis": "at 54° to the line to its nearest atom, an H", "isotope": "63Cu", "quadrupole_coupling_size_MHz": 6.56, "highest_NQR_line_MHz": 3.59}, "H1": {"Vzz_1e21_V_per_m2": 0.74, "asymmetry": 0.36, "isotope": "2H", "quadrupole_coupling_size_MHz": 0.051, "highest_NQR_line_MHz": 0.043}, "H2": {"Vzz_1e21_V_per_m2": 0.74, "asymmetry": 0.26, "isotope": "2H", "quadrupole_coupling_size_MHz": 0.051, "highest_NQR_line_MHz": 0.042}, "H3": {"Vzz_1e21_V_per_m2": 0.63, "asymmetry": 0.21, "isotope": "2H", "quadrupole_coupling_size_MHz": 0.043, "highest_NQR_line_MHz": 0.035}}}, "structure": {"cell": {"a": 4.839, "b": 4.989, "c": 6.537, "beta": 107.16}, "sites": [["Na", "2e", 0.2179, 0.25, 0.4326], ["Mg", "2e", 0.2727, 0.25, 0.9672], ["Cu", "2e", 0.7151, 0.25, 0.8193], ["H", "2e", 0.9048, 0.25, 0.0642], ["H", "2e", 0.9335, 0.25, 0.6757], ["H", "4f", 0.4939, 0.0029, 0.2197]], "relaxed_in": "r²SCAN", "starting_structure": "a calculated one from the Alexandria database"}, "ground_state": {"method": "r²SCAN", "program": "dft", "energy_above_hull_meV_per_atom": 12, "magnetic_order": "none"}, "notes_on_the_results": {"notes": ["By Löwdin's projections, Cu's d orbitals hold 9.80 electrons, and dxy + dx²−y² − (dxz + dyz)/2 − dz² is +0.01, with z along the axis of Vzz. These counts move charge from anions to cations, so they compare only between sites with like neighbours, and to about 0.03 electron. A positive imbalance makes Vzz more positive, but uneven p orbitals, which aren't counted, often outweigh it."]}, "run_times": {"this_property": ["r²SCAN single point with electric field gradients (14 atoms, 240 k-points): 21 s on 4 vCPUs (Intel Xeon).", "r²SCAN single point (14 atoms, 240 k-points): 13 s on 4 vCPUs (AMD EPYC).", "Together these used 2.3 vCPU-minutes."]}}